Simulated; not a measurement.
{"formula": "NbTe2", "space_group": "P6_3/mmc", "property": "band gap", "method": {"name": "HSE06, without phonons or spin–orbit coupling", "program": "dft", "known_error": "In our tests HSE06 left no gap in two magnets that are measured to have one of about 1 eV or more."}, "notes": ["The calculation keeps the crystal's symmetry, so it could miss a gap that needs orbitals or charges to order, or atoms to pair.", "Spin–orbit coupling, which is left out, can open a gap in a partly filled 4d or 5d shell.", "An atomic sphere holds only a third to three quarters of a 4d or 5d ion's spin.", "The remaining notes are on the crystal's structure and ground state.", "r²SCAN+rVV10 can give a metal moments that are too large, or that the real one lacks, and can choose the wrong order."], "caution": "The crystal's structure or ground state is in some doubt; see the notes after the results.", "values": {"band_gap_eV": 0.0, "sizes_of_the_largest_moments_within_atomic_spheres_μB": {"Nb": 0.7}}, "measured": ["Measured on NbTe2 (phase not stated): band gap 0 eV (metallic, no gap).", "Measured on NbTe2 (C2/m): band gap 0 eV (a metal, no gap)."], "structure": {"cell": {"a": 3.702, "c": 14.075}, "sites": [["Nb", "2c", "1/3", "2/3", 0.25], ["Te", "4f", "1/3", "2/3", 0.6204]], "relaxed_in": "r²SCAN+rVV10", "starting_structure": "a guess, made by putting other elements into another crystal's structure, and relaxing or resizing it with learned potentials"}, "ground_state": {"method": "r²SCAN+rVV10", "program": "dft", "energy_above_hull_meV_per_atom": 0, "band_gap_eV": 0.0, "band_gap_with_spin_orbit_eV": 0.0, "magnetic_order": "ferromagnetic", "kind_of_order_is_decided_in_this_method": false}, "notes_on_the_results": {"notes": ["It isn't counted as a half-metal in HSE06: the minority spin has a gap of 0.15 eV, but the Fermi level lies at or beyond its upper edge.", "The remaining notes are on the crystal's structure and ground state.", "The magnetic order is undecided, since the lowest states are too close to rank with confidence."]}, "run_times": {"this_property": ["HSE06 single point with band energies, 2 runs (6 atoms, 128 k-points, bands at 4 k-points, spin-polarised): 43 to 47 s each on 16 vCPUs (AMD EPYC).", "PBEsol+U single point, 4 runs (6 atoms, 16 k-points, spin-polarised): 5 to 6 s each on 4 vCPUs, summing to 21 s.", "PBEsol+U search for the lowest filling of the orbitals (6 atoms, 16 k-points, spin-polarised, light settings): 11 s on 4 vCPUs (Intel Xeon).", "Together these used 26 vCPU-minutes."]}}